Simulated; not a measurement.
{"formula": "K2Ti6O13", "space_group": "C2/m", "property": "lattice thermal conductivity", "of": {"temperature_K": 600}, "method": {"name": "the phonons' Boltzmann equation with three-phonon, four-phonon and isotope scattering, and wave-like tunnelling between branches, on forces from r²SCAN", "program": "The DFT code, phono3py 4.13 and FourPhonon 1.3, with our own scripts for the force constants", "known_error": "In our test of r²SCAN near 300 K on 7 crystals with such strongly damped phonons, it was typically a factor of 1.4 from the measured value, and mostly too low."}, "notes": ["The conductivity is a mean over directions, for the perfect lattice as it is at 0 K, whether or not that survives to this temperature.", "The force constants were fitted to the forces in 70 randomly displaced supercells, with Born charges found by perturbation theory with r²SCAN.", "The strongest bonds set the cubic forces' share, which says little of a loosely held atom.", "The carriers' medians are weighted by the heat that each mode carries, and that of the free path needn't be the product of the other two. These medians follow whichever modes still carry the heat, so more scattering can raise them.", "Branches are counted from the lowest at each wavevector.", "The phonons' mesh has 330 wavevectors, and a listed mode's share of the heat is that of all its equivalent wavevectors together. The modes nearest Γ also stand for the longer waves that the mesh misses, so their shares, and those of the lowest frequencies, depend on the mesh.", "Tunnelling between branches is in the conductivity, and is left out of the shares of the heat and of the medians.", "An element's sites are numbered in the order in which the structure lists them.", "Wavevectors q are in the reciprocal axes of the conventional cell.", "The remaining notes are on the crystal's structure and ground state.", "In a wide-gap oxide of Ti, V, Nb, Ta, Mo or W, the gap in r²SCAN is typically 0 to 15% below the measured edge of absorption, by our tests."], "caution": "Some of these results are doubtful; see the notes after them.", "values": {"conductivity_W_per_m_K": 2.6, "conductivity_by_axis_W_per_m_K": {"a": 1.8, "b": 3.3, "c": 2.7}, "principal_conductivities_W_per_m_K": [1.7, 2.8, 3.3], "isotopically_pure_conductivity_W_per_m_K": 2.6, "conductivity_in_100_nm_grains_W_per_m_K": 2.3, "conductivity_by_axis_within_one_100_nm_grain_W_per_m_K": {"a": 1.6, "b": 3.0, "c": 2.4}, "frequency_below_which_heat_is_carried_in_100_nm_grains_cm-1": {"50%": 89, "90%": 371}, "percent_of_heat_by_the_lowest_three_branches_in_100_nm_grains": 53, "lattice_thermal_diffusivity_mm2_per_s": 0.86, "isochoric_heat_capacity_MJ_per_m3_K": 3.01, "heat_carriers": {"median_free_path_nm": 7.8, "median_speed_km_per_s": 3.4, "median_lifetime_ps": 2.1, "percent_of_heat_capacity_that_carries_half_the_heat": 0.73}, "frequency_below_which_heat_is_carried_cm-1": {"50%": 73, "90%": 345}, "percent_of_heat_by_frequency_cm-1": {"0 to 50": 29, "50 to 100": 31, "100 to 150": 12, "150 to 200": 6, "200 to 250": 4, "250 to 300": 4, "300 to 350": 5, "350 to 400": 2, "400 to 450": 1, "450 to 500": 1, "over 500": 5}, "percent_of_heat_by_branch": {"1": 22, "2": 21, "3": 17, "4": 3, "5": 3, "6": 2, "7 to 63": 32}, "modes_that_carry_the_most_heat": [{"branch": 2, "at": "q = (0, 1/11, 0)", "equivalent_wavevectors": 2, "frequency_cm-1": 32, "speed_km_per_s": 4.0, "lifetime_ps": 21, "percent_of_heat": 4.1}, {"branch": 2, "at": "q = (0, 0, 1/5)", "equivalent_wavevectors": 2, "frequency_cm-1": 32, "speed_km_per_s": 4.3, "lifetime_ps": 18, "percent_of_heat": 3.5}, {"branch": 3, "at": "q = (1/3, 0, 0)", "equivalent_wavevectors": 2, "frequency_cm-1": 48, "speed_km_per_s": 6.6, "lifetime_ps": 7.5, "percent_of_heat": 3.3}, {"branch": 3, "at": "q = (0, 0, 1/5)", "equivalent_wavevectors": 2, "frequency_cm-1": 62, "speed_km_per_s": 7.4, "lifetime_ps": 5.0, "percent_of_heat": 2.9}, {"branch": 1, "at": "q = (1/3, 0, 0)", "equivalent_wavevectors": 2, "frequency_cm-1": 26, "speed_km_per_s": 3.6, "lifetime_ps": 19, "percent_of_heat": 2.6}, {"branch": 2, "at": "q = (1/3, 1/11, 0)", "equivalent_wavevectors": 4, "frequency_cm-1": 43, "speed_km_per_s": 4.1, "lifetime_ps": 6.8, "percent_of_heat": 2.1}, {"branch": 3, "at": "q = (0, 1/11, 0)", "equivalent_wavevectors": 2, "frequency_cm-1": 67, "speed_km_per_s": 7.9, "lifetime_ps": 2.7, "percent_of_heat": 2.0}, {"branch": 1, "at": "q = (0, 0, 1/5)", "equivalent_wavevectors": 2, "frequency_cm-1": 24, "speed_km_per_s": 3.4, "lifetime_ps": 15, "percent_of_heat": 1.8}], "heat_capacity_weighted_anharmonic_linewidth_percent_of_frequency": 6.6, "cubic_forces_at_classical_thermal_displacements_percent_of_harmonic": 20, "four_phonon_percent_of_heat_carrying_phonons_scattering": 12, "tunnelling_percent_of_conductivity": 39}, "structure": {"cell": {"a": 15.625, "b": 3.787, "c": 9.138, "beta": 99.81}, "sites": [["K", "4i", 0.4545, 0, 0.2448], ["Ti", "4i", 0.1146, 0, 0.0965], ["Ti", "4i", 0.1709, 0, 0.4376], ["Ti", "4i", 0.2319, 0, 0.7761], ["O", "2a", 0, 0, 0], ["O", "4i", 0.0779, 0, 0.2908], ["O", "4i", 0.1346, 0, 0.6159], ["O", "4i", 0.1669, 0, 0.9157], ["O", "4i", 0.2392, 0, 0.2406], ["O", "4i", 0.2965, 0, 0.5716], ["O", "4i", 0.3581, 0, 0.887]], "relaxed_in": "r²SCAN", "starting_structure": "a measured one from the Crystallography Open Database"}, "ground_state": {"method": "r²SCAN", "program": "dft", "energy_above_hull_meV_per_atom": 0, "magnetic_order": "none"}, "notes_on_the_results": {"notes": ["The direction of the lowest principal value lies 10° from a.", "The conductivity would be 9% higher without four-phonon scattering, and unchanged in the relaxation-time approximation.", "Our own correction for the longest sound waves, which phono3py's mesh samples poorly, gives 10% of the conductivity.", "The grains' walls are taken to scatter every phonon. The conductivity in grains includes 1.00 W/(m K) of tunnelling, which was calculated again with the walls' scattering added to the modes' widths. The values by axis within one grain include tunnelling.", "Tunnelling isn't calculated again for the mean values without four-phonon scattering and with one isotope of each element, but is held at 1.00 W/(m K).", "By the fitted force constants, the lowest optical mode at Γ is 94 cm⁻¹, moving the atoms mostly along c, with 77% of its kinetic energy on K and 15% on Ti; and the lowest mode of the waves that double the cell, at q = (0, 0, 1/2), is 53 cm⁻¹, moving the atoms mostly along a, with 49% of its kinetic energy on Ti (27% on Ti1 and 20% on Ti3), 38% on O (11% on O4) and 13% on K. A mode can be low because its atoms are heavy, so these shares needn't show which atom is held most loosely.", "At 600 K its phonons are strongly damped. Heat then also shifts their frequencies, which is left out, and can change the value by a third or more.", "A separate calculation of its harmonic spectrum, by frozen waves, found no imaginary mode at its own wavevectors."]}, "run_times": {"this_property": ["Drawing of randomly displaced supercells: 3 s on 4 vCPUs (AMD EPYC).", "r²SCAN single point, 74 runs: from 7 s (105 atoms, 2 k-points) to 29 s (105 atoms, 8 k-points) on 16 vCPUs, summing to 17 min.", "r²SCAN DFPT permittivity and Born charges with their ground state (21 atoms, 36 k-points, further k-points of its own for the field's response): 15 s on 16 vCPUs (AMD EPYC).", "phono3py and FourPhonon, phonon Boltzmann transport with three-phonon scattering and randomly sampled four-phonon processes, after a fit of force constants to given forces (21 atoms, 330 three-phonon q-points): 9.1 min on 16 vCPUs (AMD EPYC).", "Together these used 7.0 vCPU-hours."]}}